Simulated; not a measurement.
{"film": "amorphous In–Ga oxide (In:Ga = 2:1)", "defect": "an added O₂ molecule", "series": "O₂ molecules in amorphous In–Ga oxide (In:Ga = 2:1), from site to site", "method": "Plane-wave PAW DFT in our DFT code, at the one k-point (¼, ¼, ¼) and at the film's own fixed lattice. r²SCAN found the structures, with the middle of a smooth cutoff at 330 eV in the searches and then at 540 eV. HSE06, DD-PBE0 and HISS are single points at those structures, at 510 eV. DD-PBE0 has 1/ε∞ = 0.259 of exact exchange, by the film's calculated ε∞, and HISS is a double range-separated hybrid. An even number of electrons was relaxed without spin, and then tested for a lower magnetic state in r²SCAN, but not in the hybrids. \"HSE06, relaxed\" is no single point, but has each structure converged again in HSE06. At each charge DFT relaxed starting structures about the site. Where a first round of those gave a form of the wanted sort, with an even number of electrons, a learned potential proposed more. The lowest form of that sort was taken, which needn't be the lowest in the cell. Where hops were searched, it then settled, step by step, into any lower minimum that it reaches with its charge kept, either over less than 0.2 eV or, if that minimum is no hop away, by a way no higher than its lowest hop. The film wasn't annealed about it. The two added O stay bonded: as a molecule at 0, a superoxide at −1 and a peroxide at −2. Unlike other even forms, the molecule was relaxed with spin, as a triplet, and has to keep at least 1.4 of its spin of 2 on its own atoms. Two separate added O may lie lower, and so may the charge −4, as two oxide ions. The first starts lay within about 3.5 Å of the chosen O, and were followed wherever they relaxed to. No dispersion correction was added, which would lower a molecule's energy in the film. Its turning and rattling are treated as harmonic vibrations, which is crude in a wide void. A formation energy has the Fermi level at the same method's conduction edge, counts O from ½O₂ at rest, and has Kumagai and Oba's correction for a charge's images. A level (q/q′) is the Fermi level at which those charges' lowest forms tie. Unless they say otherwise, levels are counted from the same method's conduction edge in the perfect cell, with its atoms at rest, so a positive one is in the band. The valence edge is that cell's highest filled level, and a level under it means that the holes would rather be in the band. Two charges' forms may lie at different places, and what is calculated from both then includes the energy of that move. The edges are from a 2×2×2 mesh through Γ. Electrons that spread over more than a quarter of the atoms are the band's, and give no value. Atoms' charges and spins, lengths and harmonic wavenumbers are r²SCAN's, the last with all but the defect's own atoms held. A free energy adds the ideal gases, those atoms' modes and an O₂'s spin states, less the chosen O's three modes for each O of the film that those atoms include or replace, and no other change in the film's vibrations or edges. To see whether the glass itself had relaxed, each of r²SCAN's forms was undone and relaxed, which can miss a gain. A form one hop away wasn't, and may include one. It's the end of a hop that was recorded, and others may end lower. In, Ga and Zn count as bonded to O, F or N within 2.65, 2.35 and 2.5 Å, and to Cl within 0.35 more. Two anions are bonded within 2.1 Å, or 2.3 with Cl. A metal's count of O leaves out an added O₂. Its bond to O is broken or made if it passes that length by 0.15 Å on both sides. Coordinates are in Å from the middle of the defect's anions, or from the O that has most of a lone hole, as are a form's distances to the chosen site and to other forms. The film's change leaves out any atom that is added or taken out, with its bonds.", "film's_making": "The film is modelled by 8 cubic, periodic and stoichiometric cells of 180 atoms, with no surface and no hydrogen of their own. A learned potential cooled each from a melt, at 10 K/ps from 1,900 to 700 K, at no pressure. r²SCAN relaxed the cells to zero pressure, though a cube keeps a shear stress of about 1 GPa, and aged them: it put a vacancy (neutral, and +2) or a proton at each O, or a hydride beside each metal atom, relaxed, undid that and relaxed again, and kept any form that was over 0.04 eV lower with no O–O or metal–metal bond. A wider search can still find lower ones. A sputtered or ALD film isn't made so, and its structure may differ.", "known_errors": "At 30 sites of ten such defects in three compositions, r²SCAN's search was repeated with up to twice the starts and other random shakes. Of their 55 forms, 51 kept their energy within 0.05 eV. The other four differed by 0.3 to 0.5 eV (20 to 35% of r²SCAN's mean gap), two each way, so a search can miss a lower form. In cells four times as large, relaxed again in r²SCAN at the lower cutoff and with no new search, 55 formation energies moved by 0.13 eV, and 39 levels by 0.12 (root mean squares; both about 9% of that gap). Those of charged added O, of two holes and of two trapped electrons moved by up to 0.5. At the same structures, 16 r²SCAN levels differed in VASP by 0.04 eV, and 47 formation energies by 0.08 (root mean squares; 3 and 6% of that gap). From each method's conduction edge, 27 two-electron levels of added O, and of N, F or Cl in an O's place, lay on average 0.60 eV higher in r²SCAN than in the RPA with G₀W₀'s edge, and 0.42 higher in HSE06 (20 and 14% of G₀W₀'s gap). DD-PBE0's and HISS's differed from the RPA's by 2 and 4% of it (root mean squares).", "lab_check": "No energy or level of this defect in an amorphous film was compared with a measurement, so those and their trends with composition are unchecked. We found no sound measured energy of a peroxide of In, Ga or Zn. In crystals, the enthalpies of making Li₂O₂, SrO₂ and BaO₂ from their metals' oxides and O₂ were compared with measured ones, at 298 K and with r²SCAN's harmonic modes. HSE06's were too high by 0.29 eV for each added O (a root mean square; 49% of their size), which misses our bar of 0.2 eV, DD-PBE0's by 49%, HISS's by 41% and r²SCAN's by 27%. HSE06's changes between metals were off by 17% of the measured changes, within our bar of 50%. HSE06's gap of amorphous InGaZnO₄ is 21% under measured ones, and DD-PBE0's and HISS's are 8 to 9% over.", "cell": {"atoms": "In48 Ga24 O108", "side_Å": 13.28, "film's_density_g/cm³": 6.44}, "site": "cell 6, site 177, an O that was chosen beside its cell's widest void", "cell's_gap_eV": {"r²SCAN": 1.55, "HSE06": 2.56, "DD-PBE0": 3.34, "HISS": 3.52, "HSE06, relaxed": 2.62}, "calculated_static_permittivity_in_the_correction": 14.8, "charges": [{"charge": "0", "starting_structures": "37, of which 3 shared their charge with a band, or had another spin on the molecule", "it_is": "a triplet O₂ molecule", "bonds": ["O–O at 1.210 Å"], "its_anions": [{"atom": "O", "its_metals_(and_how_many_O_each_has)": "In at 2.60 Å (5 O)", "Bader_charge_e": -0.09, "spin": 0.87}, {"atom": "O", "its_metals_(and_how_many_O_each_has)": "In at 2.54 Å (5 O)", "Bader_charge_e": -0.04, "spin": 0.92}], "from_the_chosen_site_Å": 2.6, "film's_change": {"furthest_move": "O by 1.09 Å", "move_over_0.5_Å": "3 O", "bonds_broken": "1 In–O and 1 Ga–O", "bonds_made": "1 Ga–O"}, "atoms_within_3.5_Å_xyz": "O 0.21 -0.37 0.43; O -0.21 0.37 -0.43; O -1.77 0.89 1.74; O 1.38 2.32 -0.06; O -0.96 -2.24 -1.39; O 2.76 -0.05 -0.59; In -2.20 -0.57 -1.72; In 0.64 -2.83 -0.27; O 1.02 0.53 3.00; O 2.08 -2.41 1.18; O -0.79 0.27 -3.30; In 3.03 -0.60 1.55; O -2.65 1.42 -1.70; In 1.54 2.34 2.05", "its_own_atoms'_wavenumbers_cm⁻¹": [1522, 243, 201, 168, 129, 104], "formation_energy_eV": {"r²SCAN": 0.48, "HSE06": 0.81, "DD-PBE0": 0.79, "HISS": 0.59, "HSE06, relaxed": 0.78}, "to_add_for_a_free_energy_eV": {"against": "0.2 bar of O₂", "100 °C": 0.64}}, {"charge": "−1", "starting_structures": "14, of which 1 shared their charge with a band, or had another spin on the molecule", "it_is": "a superoxide ion", "bonds": ["O–O at 1.315 Å"], "its_anions": [{"atom": "O", "its_metals_(and_how_many_O_each_has)": "In at 2.23 Å (4 O)", "Bader_charge_e": -0.43, "spin": 0.42}, {"atom": "O", "its_metals_(and_how_many_O_each_has)": "In at 2.25 Å (5 O)", "Bader_charge_e": -0.32, "spin": 0.51}], "from_the_chosen_site_Å": 2.75, "film's_change": {"furthest_move": "O by 1.16 Å", "move_over_0.5_Å": "3 O", "bonds_broken": "1 In–O and 1 Ga–O", "bonds_made": "1 In–O and 2 Ga–O"}, "atoms_within_3.5_Å_xyz": "O 0.38 -0.41 0.35; O -0.38 0.41 -0.35; In 0.57 -2.54 -0.25; In -2.02 -0.38 -1.68; O -1.82 1.07 1.77; O -0.90 -2.17 -1.61; O 1.42 2.51 -0.14; O 2.86 0.13 -0.67; O 1.02 0.74 3.02; In 2.95 -0.42 1.48; O 2.13 -2.31 1.19; O -0.75 0.46 -3.38", "its_own_atoms'_wavenumbers_cm⁻¹": [1204, 430, 317, 227, 196, 152], "highest_filled_Kohn–Sham_level,_where_it's_over_the_valence_edge_and_lies_at_the_defect,_from_the_conduction_edge_eV": {"r²SCAN": -0.5, "HSE06": -1.63, "DD-PBE0": -2.43, "HISS": -2.7, "HSE06, relaxed": -1.56}, "formation_energy_eV": {"r²SCAN": -0.01, "HSE06": 0.05, "DD-PBE0": -0.32, "HISS": -0.74, "HSE06, relaxed": -0.01}, "of_which_the_images'_correction_in_r²SCAN_eV": 0.07, "to_add_for_a_free_energy_eV": {"against": "0.2 bar of O₂", "100 °C": 0.71}}, {"charge": "−2", "starting_structures": "49", "it_is": "a peroxide ion", "bonds": ["O–O at 1.475 Å"], "its_anions": [{"atom": "O", "its_metals_(and_how_many_O_each_has)": "Ga at 2.27 Å (5 O), In at 2.30 Å (5 O), In at 2.32 Å (5 O)", "Bader_charge_e": -0.72}, {"atom": "O", "its_metals_(and_how_many_O_each_has)": "In at 2.19 Å (5 O), In at 2.24 Å (4 O)", "Bader_charge_e": -0.69}], "from_the_chosen_site_Å": 2.79, "film's_change": {"furthest_move": "O by 2.74 Å", "move_over_0.5_Å": "10 O, 4 In and 2 Ga", "bonds_broken": "9 In–O and 3 Ga–O", "bonds_made": "9 In–O and 1 Ga–O"}, "atoms_within_3.5_Å_xyz": "O 0.29 0.33 -0.59; O -0.29 -0.33 0.59; In 1.55 -0.77 1.78; Ga 1.25 2.15 0.36; In 1.63 -1.12 -1.82; In -1.22 -2.31 0.81; In -0.81 1.49 -2.24; O -0.48 2.61 0.95; O -0.21 -2.31 -1.59; O 1.46 1.29 2.15; O 2.37 -1.81 0.07; O 2.87 1.53 -0.32; O 0.34 -2.40 2.28; O 0.90 2.77 -1.68; O 0.92 0.33 -3.31; O -2.72 0.57 -2.09", "its_own_atoms'_wavenumbers_cm⁻¹": [881, 431, 376, 332, 289, 233], "formation_energy_eV": {"r²SCAN": -1.04, "HSE06": -0.88, "DD-PBE0": -1.61, "HISS": -2.07, "HSE06, relaxed": -0.94}, "of_which_the_images'_correction_in_r²SCAN_eV": 0.2, "to_add_for_a_free_energy_eV": {"against": "0.2 bar of O₂"}}], "between_the_charges'_forms_in_r²SCAN_Å": {"0 and −1": 0.2, "0 and −2": 2.3, "−1 and −2": 2.3}, "levels_from_the_conduction_edge_eV": {"(0/−2)": {"r²SCAN": -0.76, "HSE06": -0.85, "DD-PBE0": -1.2, "HISS": -1.33, "HSE06, relaxed": -0.86}, "(0/−1)": {"r²SCAN": -0.49, "HSE06": -0.76, "DD-PBE0": -1.11, "HISS": -1.33, "HSE06, relaxed": -0.79}, "(−1/−2)": {"r²SCAN": -1.03, "HSE06": -0.93, "DD-PBE0": -1.29, "HISS": -1.33, "HSE06, relaxed": -0.92}}, "correlation_energy_U,_the_second_electron's_level_less_the_first's_eV": {"r²SCAN": -0.54, "HSE06": -0.17, "DD-PBE0": -0.18, "HISS": 0.0, "HSE06, relaxed": -0.13}, "stablest_of_these_charges_at_the_conduction_edge,_before_any_hop": {"r²SCAN": "−2", "HSE06": "−2", "DD-PBE0": "−2", "HISS": "−2", "HSE06, relaxed": "−2"}, "those_methods_agree_on_it": true, "repeats": [{"method": "r²SCAN in VASP 6.6.1, with its usual PAW potentials (In_d, Ga_d, Zn and O), at 600 eV and at the same k-point and structures. Where a filled level lies within 0.5 eV of the conduction edge, the lower of a singlet and a triplet is taken. A charged cell's PBEsol start warns of BRMIX, as it begins from neutral atoms. The gases, the alignment, the gap and the edge are VASP's own, the last two from a run at Γ alone.", "cell's_gap_eV": 1.54, "formation_energy_by_charge_eV": {"−2": -1.09}}], "notes": ["At charge 0, the film doesn't go back once the defect is undone, but in r²SCAN stays 0.12 eV over where it began.", "At charge −1, the film doesn't go back once the defect is undone, but in r²SCAN stays 0.12 eV over where it began.", "At charge −2, the film doesn't go back once the defect is undone, but in r²SCAN stays 0.30 eV over where it began."], "note_on_the_runs": "A run of rough relaxations has up to four, with the time of all and the steps of the longest.", "run_times": ["rough r²SCAN relaxations of a search, in our DFT code, 11 runs (180 to 182 atoms): 60 to 2,270 s each on 8 vCPUs (AMD EPYC, Intel Xeon).", "rough r²SCAN relaxations of a search, in our DFT code, 34 runs (180 to 182 atoms): 106 to 3,833 s each on 4 vCPUs (AMD EPYC, Intel Xeon).", "relaxations with a learned potential, and not DFT, 2 runs (182 atoms): 6 to 8 s each on one shared H100.", "r²SCAN relaxation and single point, in our DFT code (182 atoms): 1,465 s on 16 vCPUs (Intel Xeon).", "single points in HSE06, DD-PBE0, HISS, with the search for lower states, in our DFT code, 3 runs (182 atoms): 80 to 166 s each on one H100.", "HSE06 relaxation and single point, in our DFT code, 3 runs (182 atoms): 26 to 68 s each on one H100.", "r²SCAN force constants by finite differences, in our DFT code, 4 runs (180 to 182 atoms): 215 to 1,722 s each on 8 vCPUs (AMD EPYC, Intel Xeon).", "r²SCAN relaxation and single point, in our DFT code, 6 runs (180 to 182 atoms): 166 to 1,008 s each on 8 vCPUs (AMD EPYC, Intel Xeon).", "the molecule O₂ in each method, in our DFT code (2 atoms): 82 s on one H200.", "single points in HSE06, DD-PBE0, HISS, with the search for lower states, in our DFT code (180 atoms): 38 s on one H200.", "HSE06 relaxation and single point, in our DFT code (180 atoms): 20 s on one H200.", "single points in r²SCAN, HSE06, DD-PBE0, HISS, with the search for lower states, in our DFT code (180 atoms): 132 s on one H200.", "single points in HSE06, with the search for lower states, in our DFT code (180 atoms): 38 s on one H200."]}